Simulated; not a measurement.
{"material": "amorphous Si₅₅Sr₃₈Al₇ oxynitride with 48% N", "family": "silicate glasses and oxynitrides", "design": {"base": "Si", "second": "Al", "second_percent": 7, "third": "Sr", "third_percent": 38, "fourth": null, "fourth_percent": 0, "nitrogen": 48}, "nominal_atomic_percent": {"Al": 3.07, "N": 26.93, "O": 29.18, "Si": 24.14, "Sr": 16.68}, "method": "One cell of this glass, which learned potentials quenched from the melt and DFT then relaxed. One cell's values scatter about the glass's. Springs kept the hot anions from pairing. So fast a quench leaves more disorder than a real glass has, and the composition may really crystallise or unmix. VASP then calculated the cells in r²SCAN+rVV10 at one k-point, without spin. A cell counts as relaxed if no force is over 0.15 eV/Å. A learned potential proposes how the ions follow a strain or a field, and directions in which it slides are pinned. That can leave one cell's modulus a fifth too high. The moduli are Voigt's averages, an upper bound. Neighbours are counted within 1.32 times the cation's usual distance to its three nearest anions, and their means are over the cations. The mean bond length averages each kind of bond's median. The formation energy is from the elements' crystals and molecules, whose runs had their own cutoff and k-meshes, with no correction. The electrons' responses are plain r²SCAN's. The spectrum is of independent electrons on a finer mesh, with the empty bands raised by HSE06's shift. Tauc's line is fitted where α is 30,000 to 200,000 per cm, and no gap is given where it ends well below the cells' lowest transitions. The index is at 633 nm, from ε∞ in a finite field, with that spectrum's dispersion.", "check_against_measurements": {"summary": "Against measurements on dense films and bulk glasses of oxides and oxynitrides, this method's mean error, and its root-mean-square error in a change, were: density 1% low and 5% (45 cases); Young's modulus 18% low and 21% (29 cases); index 1% high and 3% (34 cases); dielectric constant κ 3% low and 37% (76 cases); Tauc gap 13% low and 23% (31 cases, and 1 with no value). Over amorphous materials of all sorts, they were 1% high and 2% for 50 bond lengths, and 1% high and 13% for 53 coordination numbers. No formation energy or thermal conductivity was compared.", "properties": {"density": {"bar": "met", "least_change_taken_as_resolved": "12%"}, "Young's modulus": {"bar": "missed, with an error in a change of 21% (23% among films), against a bar of 11% and 64% for predicting no change", "least_change_taken_as_resolved": "26%"}, "refractive index": {"bar": "missed, with an error in a change of 4.1% among films, against a bar of 3.5% and 19% for predicting no change", "least_change_taken_as_resolved": "7%"}, "dielectric constant κ": {"bar": "missed, with an error in a change of 37% (45% among films), against a bar of 15% and 90% for predicting no change", "least_change_taken_as_resolved": "45%"}, "Tauc gap": {"bar": "missed, with an error in a change of 23%, against a bar of 9% and 39% for predicting no change", "least_change_taken_as_resolved": "26%"}, "mean bond length": {"bar": "missed, with an error in a change of 2.7% among films, against a bar of 2% and 22% for predicting no change", "least_change_taken_as_resolved": "4%"}, "mean coordination number": {"bar": "missed, with an error in a change of 13% (15% among films), against a bar of 10% and 69% for predicting no change", "least_change_taken_as_resolved": "17%"}}}, "atoms_in_the_cell": {"Al": 3, "N": 27, "O": 29, "Si": 24, "Sr": 17}, "density_g_per_cm3": 3.634, "youngs_modulus_gpa": 110.529, "mean_coordination": 5.091, "mean_bond_length_angstrom": 2.196, "formation_energy_ev_per_atom": -2.259, "static_dielectric_constant": 9.267, "refractive_index": 1.825, "tauc_gap_ev": 4.672, "bulk_modulus_gpa": 80.91, "shear_modulus_gpa": 43.436, "electronic_dielectric_constant": 3.244, "hse06_gap_between_levels_at_gamma_ev": 4.123, "failures": [], "structure_from_the_learned_potential": {"cubic_cell_side_angstrom": 11.234, "positions_angstrom": {"Al": [[5.492, 1.195, 0.963], [4.617, 1.098, 5.382], [9.484, 9.673, 2.009]], "N": [[3.59, 1.637, 3.956], [3.197, 8.922, 0.011], [2.448, 2.182, 8.734], [1.736, 3.926, 3.613], [0.148, 10.901, 5.096], [5.738, 9.13, 1.46], [2.721, 0.249, 6.442], [1.174, 4.78, 0.982], [7.058, 0.333, 0.824], [7.163, 4.685, 3.08], [7.105, 4.106, 0.289], [9.869, 0.303, 1.119], [0.692, 8.078, 8.125], [0.3, 0.584, 7.681], [8.368, 9.07, 0.482], [8.44, 2.333, 2.261], [6.681, 0.664, 8.08], [2.48, 10.008, 3.351], [4.085, 10.993, 8.477], [3.997, 0.189, 1.449], [1.368, 1.087, 2.876], [5.151, 10.524, 5.908], [10.39, 5.684, 8.154], [9.341, 7.987, 9.234], [9.316, 10.866, 9.651], [3.193, 8.639, 7.054], [0.452, 1.237, 10.426]], "O": [[5.996, 4.223, 8.927], [8.73, 3.612, 8.515], [9.332, 7.935, 2.816], [6.03, 7.046, 7.192], [7.541, 5.746, 5.59], [2.009, 6.253, 6.357], [5.239, 1.322, 10.39], [8.785, 3.503, 5.235], [10.996, 9.602, 10.983], [4.409, 2.16, 6.857], [5.102, 4.878, 5.847], [9.645, 5.562, 4.035], [7.945, 10.459, 6.003], [11.125, 9.779, 2.671], [3.026, 6.097, 2.532], [0.1, 3.205, 8.345], [5.681, 2.617, 1.967], [2.972, 6.597, 8.795], [6.141, 10.039, 10.108], [5.841, 6.303, 10.51], [8.387, 10.752, 3.003], [0.559, 6.515, 3.071], [0.24, 6.712, 10.517], [1.168, 2.168, 5.485], [5.466, 7.186, 4.538], [4.288, 4.201, 10.915], [10.328, 4.263, 10.559], [9.936, 5.901, 1.345], [6.478, 1.317, 5.378]], "Si": [[1.947, 2.314, 4.014], [10.797, 7.129, 8.932], [3.776, 10.16, 6.876], [0.769, 1.753, 8.799], [10.148, 6.548, 2.861], [8.383, 0.73, 1.784], [5.954, 6.275, 5.784], [2.142, 7.363, 7.572], [6.868, 9.913, 0.427], [5.828, 4.611, 10.509], [4.218, 9.722, 1.0], [0.865, 10.69, 3.591], [9.353, 9.278, 10.296], [10.173, 4.205, 8.878], [3.035, 0.336, 2.872], [8.202, 4.764, 4.405], [1.04, 0.594, 6.183], [6.637, 0.032, 6.514], [10.497, 0.074, 10.801], [5.578, 0.161, 9.251], [1.649, 5.224, 2.557], [11.074, 5.424, 0.202], [7.176, 3.447, 1.872], [3.375, 1.231, 7.755]], "Sr": [[7.94, 1.912, 9.995], [10.897, 2.556, 1.487], [6.836, 3.188, 6.932], [4.942, 8.097, 9.017], [3.205, 6.264, 11.182], [3.683, 4.451, 7.846], [1.235, 8.422, 1.358], [7.352, 6.658, 1.184], [2.842, 2.354, 11.149], [9.972, 9.884, 7.303], [4.598, 4.27, 3.518], [3.062, 7.721, 4.583], [9.049, 1.156, 4.748], [7.82, 6.071, 8.451], [6.655, 9.281, 4.094], [0.144, 4.665, 5.913], [1.759, 9.976, 9.359]]}}, "structure_relaxed_by_dft": {"cubic_cell_side_angstrom": 11.215, "positions_angstrom": {"Al": [[5.499, 1.213, 0.955], [4.615, 1.103, 5.365], [9.473, 9.658, 2.016]], "N": [[3.582, 1.652, 3.944], [3.186, 8.919, 0.002], [2.436, 2.159, 8.725], [1.706, 3.921, 3.615], [0.16, 10.849, 5.081], [5.722, 9.111, 1.457], [2.716, 0.25, 6.428], [1.165, 4.771, 0.98], [7.056, 0.332, 0.829], [7.153, 4.695, 3.078], [7.099, 4.103, 0.283], [9.858, 0.299, 1.131], [0.69, 8.075, 8.112], [0.286, 0.571, 7.669], [8.357, 9.044, 0.496], [8.437, 2.344, 2.259], [6.686, 0.666, 8.057], [2.501, 9.991, 3.33], [4.098, 10.969, 8.454], [4.001, 0.203, 1.439], [1.362, 1.071, 2.865], [5.147, 10.511, 5.888], [10.378, 5.677, 8.134], [9.319, 7.968, 9.222], [9.297, 10.843, 9.643], [3.188, 8.623, 7.04], [0.436, 1.245, 10.413]], "O": [[5.976, 4.214, 8.914], [8.708, 3.601, 8.487], [9.305, 7.929, 2.828], [6.008, 7.03, 7.198], [7.538, 5.751, 5.594], [2.002, 6.233, 6.351], [5.245, 1.322, 10.364], [8.77, 3.503, 5.234], [10.981, 9.58, 10.96], [4.395, 2.169, 6.836], [5.098, 4.869, 5.833], [9.636, 5.555, 4.031], [7.938, 10.429, 5.979], [11.124, 9.733, 2.651], [3.03, 6.08, 2.527], [0.1, 3.197, 8.315], [5.685, 2.62, 1.975], [2.963, 6.592, 8.787], [6.142, 10.025, 10.096], [5.798, 6.288, 10.506], [8.378, 10.743, 3.011], [0.561, 6.511, 3.056], [0.236, 6.702, 10.498], [1.141, 2.15, 5.469], [5.458, 7.184, 4.532], [4.275, 4.17, 10.924], [10.3, 4.251, 10.53], [9.908, 5.895, 1.337], [6.481, 1.319, 5.36]], "Si": [[1.93, 2.306, 4.002], [10.778, 7.12, 8.917], [3.773, 10.141, 6.854], [0.756, 1.743, 8.782], [10.127, 6.545, 2.854], [8.375, 0.737, 1.795], [5.948, 6.271, 5.779], [2.133, 7.356, 7.56], [6.863, 9.893, 0.435], [5.809, 4.593, 10.498], [4.201, 9.709, 1.01], [0.878, 10.649, 3.577], [9.33, 9.254, 10.284], [10.154, 4.198, 8.846], [3.035, 0.347, 2.858], [8.191, 4.769, 4.403], [1.028, 0.577, 6.172], [6.633, 0.03, 6.49], [10.479, 0.069, 10.793], [5.586, 0.16, 9.227], [1.642, 5.215, 2.554], [11.045, 5.412, 0.197], [7.174, 3.456, 1.874], [3.375, 1.23, 7.738]], "Sr": [[7.952, 1.914, 9.988], [10.874, 2.558, 1.485], [6.817, 3.195, 6.91], [4.924, 8.098, 9.013], [3.213, 6.249, 11.162], [3.674, 4.466, 7.819], [1.232, 8.383, 1.32], [7.285, 6.658, 1.209], [2.833, 2.316, 11.135], [9.94, 9.836, 7.291], [4.589, 4.261, 3.509], [3.054, 7.699, 4.57], [9.057, 1.167, 4.754], [7.798, 6.06, 8.466], [6.648, 9.265, 4.076], [0.13, 4.639, 5.898], [1.762, 9.977, 9.336]]}}, "run_times": ["melt and quench on the learned potential PET-MAD-S 1.6 (with VASP's single points, to correct its pressure), 6 runs (100 to 101 atoms): 6,822 to 7,288 s each on 4 vCPUs (AMD EPYC).", "r²SCAN+rVV10 relaxation in VASP, 6 runs (100 to 101 atoms): 403 to 1,056 s each on 16 vCPUs (AMD EPYC, Intel Xeon).", "r²SCAN response to a field in VASP, 4 runs (100 to 101 atoms): 1,800 to 2,017 s each on 16 vCPUs (AMD EPYC).", "r²SCAN+rVV10 force constants in VASP, 4 runs (100 to 101 atoms): 516 to 697 s each on 16 vCPUs (AMD EPYC).", "r²SCAN+rVV10 elastic constants in VASP, 6 runs (100 to 101 atoms): 830 to 1,130 s each on 16 vCPUs (AMD EPYC, Intel Xeon).", "HSE06 levels in VASP, 4 runs (100 to 101 atoms): 204 to 310 s each on 16 vCPUs (AMD EPYC).", "r²SCAN optical spectrum in VASP, 4 runs (100 to 101 atoms): 827 to 1,266 s each on 16 vCPUs (AMD EPYC)."]}